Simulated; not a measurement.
{"formula": "K2Se2", "space_group": "P-62m", "property": "relaxed structure and formation energy", "method": {"name": "r²SCAN+rVV10", "program": "dft", "known_error": "On compounds with a large volume per atom in our tests, it missed measured formation enthalpies by 0.06 eV per atom and volumes by 1.7% on average. Its competing phases and elements may have used one too. Put on one zero, their energies agreed within 0.13 meV per atom in nine of ten, but about one magnetic run in fifty ended in another state."}, "notes": ["A learned potential took the relaxation's first steps, and DFT finished it. No distortion of lower symmetry was looked for, except any that an order of spins or orbitals brings, so the crystal may be unstable against one.", "The hull is built from a list of measured and predicted phases of these elements, in the same method. Most of those were relaxed by a learned potential and then loosely by DFT, which in a few left the potential's cell as it was.", "A label such as K1 counts that element's sites, in the structure's order.", "The formation energy is relative to bcc K and trigonal Se."], "caution": "Some of these results are doubtful; see the notes after them.", "structure": {"cell": {"a": 8.842, "c": 5.995}, "sites": [["K", "3f", 0.3146, 0, 0], ["K", "3g", 0.6489, 0, 0.5], ["Se", "2e", 0, 0, 0.2994], ["Se", "4h", "1/3", "2/3", 0.2019]], "relaxed_in": "r²SCAN+rVV10", "before_relaxation": {"source": "a calculated one from the Materials Project", "space_group": "P-62m", "cell": {"a": 8.937, "c": 6.054}, "sites": [["K", "3f", 0.3152, 0, 0], ["K", "3g", 0.6495, 0, 0.5], ["Se", "2e", 0, 0, 0.301], ["Se", "4h", "1/3", "2/3", 0.2]]}}, "values": {"formation_energy_eV_per_atom": -1.11, "energy_above_hull_meV_per_atom": 0, "cohesive_energy_eV_per_atom": 2.92, "band_gap_eV": 1.01, "gap_is_direct": false, "least_direct_gap_eV": 1.53, "density_g_per_cm3": 2.9, "volume_Å3_per_atom": 33.83, "magnetic_order": "none", "dimensions_of_bonding": 3, "is_polar": false, "nearest_neighbours_Å": {"Se–Se": 2.41, "K–Se": 3.27}, "neighbours": {"K1": "6 Se (4 at 3.27 and 2 at 3.31 Å)", "K2": "6 Se (2 at 3.33 and 4 at 3.38 Å)", "Se1": "1 Se at 2.41 Å and 6 K (3 at 3.31 and 3 at 3.33 Å)", "Se2": "1 Se at 2.42 Å and 6 K (3 at 3.27 and 3 at 3.38 Å)"}, "lowest_mixture_of_other_formulas": [{"formula": "K2Se3", "space_group": "Cmc2_1", "share_of_atoms": 0.556, "formation_energy_eV_per_atom": -0.957, "structure_is_from": "the Materials Project"}, {"formula": "K5Se3", "space_group": "I4/m", "share_of_atoms": 0.444, "formation_energy_eV_per_atom": -1.258, "structure_is_from": "the Materials Project"}], "energy_above_that_mixture_meV_per_atom": -19}, "notes_on_the_results": {"notes": ["Another structure of this formula, one built by analogy with a form of KTe, in space group P6_3/mmc, lies 1 meV per atom above the crystal, which counts as a tie, and its volume is about 3% smaller.", "The relaxed crystal is itself among the listed phases, one from the Materials Project, and the Materials Project or the COD lists a sample in its space group.", "No moments survive from a start with parallel spins.", "The band gap is indirect, from Γ to A. The least direct gap lies at A.", "At its size, the gap in r²SCAN+rVV10 is typically 20 to 40% too narrow, by our tests, and can be under half the real one."]}, "run_times": {"relaxation_and_ground_state": ["r²SCAN+rVV10 single point, 2 runs (12 atoms): 18 s (36 k-points, spin-polarised) and 24 s (175 k-points) on 4 vCPUs (AMD EPYC).", "r²SCAN+rVV10 relaxation (12 atoms, 36 k-points, 5 steps): 28 s on 4 vCPUs (AMD EPYC).", "r²SCAN+rVV10 single point with band energies (12 atoms, 36 k-points, bands at 45 k-points): 13 s on 16 vCPUs (AMD EPYC).", "r²SCAN+rVV10 single point with band energies, 2 runs (12 atoms, 36 k-points): 19 s (bands at 6 k-points) and 22 s (bands at 12 k-points) on 4 vCPUs (AMD EPYC).", "Together these used 11 vCPU-minutes."]}}